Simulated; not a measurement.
{"material": "amorphous SiO₂/largely crystalline HfO₂ with an oxide layer of 50% Sc and 50% V", "family": "dipole layers between amorphous silica and largely crystalline hafnia", "design": {"dopant": "Sc", "codopant": "V", "share": 50}, "added_cations_1e14_per_cm2": {"Sc": 3.63, "V": 3.63}, "method": "Learned potentials made this structure. NEP89 quenched the two films, and PET-MAD relaxed them, and then, with every mass set to 25 u, melted the middle of the stack at 5000 K, held it at 3200 K for 4.5 ps, cooled it to 1400 K in 9 ps and then to 100 K, and relaxed it. r²SCAN at 500 eV (PAW, Γ point, dipole correction) then relaxed it for up to 12 steps, towards 0.12 eV/Å. Atoms tagged 0 stayed where the potentials put them, and those tagged 2 moved as one body. The undoped stacks' and crystalline oxides' values were calculated beforehand in the DFT code, with the same PAW files. A threshold shift is the vacuum step of a blank, which is the same stack with a layer of HfO₂, less this stack's.", "check_against_measurements": "This method missed its check: for six elements, differences between mean shifts were 0.32 V off, where 0.25 was allowed and predicting no change gives 0.44. That supports a large change's direction, and not its size. The other quantities are unchecked. Measured with Sc alone, in other stacks: −0.05 V for a whole film of its oxide, with fixed charge taken out (Adachi et al., ECS Transactions 11(4), 157, 2007). No measured shift was compared for V.", "limits": "There is no silicon channel, gate metal or fixed charge, and the layer was put at the interface by hand. The potentials have no explicit long-range electrostatics. PET-MAD's energies favour large dipoles more than r²SCAN's do, so it probably exaggerates differences between layers. The slab's free faces can set its gap. The melt's height is fixed by an assumed volume for each oxide, which the added thickness mostly repeats.", "note": "This is one small glass. Its step scatters from glass to glass by 0.6 to 1.2 V, depending on the layer, so only the mean of many is a prediction. A state's shares are as the DFT code divides it among the atoms, and another division would give other shares.", "zero_of_the_shifts": "The blank only adds HfO₂ to HfO₂, which should shift nothing, yet its vacuum step lies 0.26 ± 0.05 V from that of the stack with no layer, for an unknown cause. So the zero of these shifts is unsure by about that much, and those from the blank were mostly more negative than the measured ones. This layer's mean shift is negative from the blank and positive from the stack with no layer, so the calculation doesn't show which way it moves a threshold.", "threshold_shift_of_all_cells_V": {"mean": -0.174, "standard_error": 0.071, "cells": 126, "mean_from_the_stack_with_no_layer": 0.092}, "r2SCAN": {"vacuum_step_hafnia_less_silica_eV": -0.022, "slab_gap_eV": 1.537, "highest_filled_state_shares": {"Si": 0.0, "O": 0.95, "Hf": 0.04, "V": 0.01, "Sc": 0.01}, "lowest_empty_state_shares": {"Si": 0.01, "O": 0.27, "Hf": 0.01, "V": 0.7, "Sc": 0.0}, "threshold_shift_V": -1.35, "largest_force_left_eV_per_angstrom": 0.089, "dopants": {"Sc": {"effective_coordination_number": 5.04, "oxygen_bond_angstrom": 2.078, "share_of_its_oxygens_on_Si": 0.12, "share_of_its_oxygens_on_Hf": 0.82}, "V": {"effective_coordination_number": 3.77, "oxygen_bond_angstrom": 1.703, "share_of_its_oxygens_on_Si": 0.4, "share_of_its_oxygens_on_Hf": 0.4}}, "Si_O_Si_bridges": 44, "oxygens_on_one_Si": 8, "O_O_bonds": 0}, "structure_from_the_learned_potentials": {"cell_angstrom": [10.5, 10.5, 29.0], "elements": "Si Si Si O Si O Si O O O O Si Si Si Si O O Si O Si Si O O Si O Si O O Si O O Si O Si O Si Si O Si Si Si O O O O O O O O Si O O O O Si O O O O O O O O O O O O O O O O O O Hf Hf O O O O O O O O O Hf O O O O O O O O Hf O O O Hf O Hf O O Hf O Hf Hf Hf O O O Hf O O Hf Hf O O Hf O O Hf Hf O O O Hf Hf O O Hf Hf O Hf O O O O Hf Hf O O Hf O O O O O O V Sc O O O O O Sc O Sc V O O Sc O O O V O V", "tags": "101111000111011101011101101001101000010001110000010101001001000001010111211112112111222122212111221211221122222222112222112121111211212112121221111111111111111111111111", "positions_angstrom": [[3.285, 7.844, 10.887], [4.583, 10.281, 5.969], [5.484, 6.076, 10.974], [10.467, 10.351, 11.717], [1.333, 9.676, 12.3], [8.392, 3.829, 9.918], [7.96, 3.932, 8.355], [3.571, 0.845, 5.212], [2.392, 4.998, 7.474], [2.565, 0.233, 12.227], [5.748, 6.737, 9.526], [7.331, 8.348, 12.35], [2.43, 1.911, 5.728], [2.274, 5.345, 14.26], [4.471, 3.059, 10.357], [2.897, 0.732, 9.651], [4.439, 0.126, 7.572], [1.684, 3.82, 11.695], [9.932, 1.533, 7.228], [9.407, 4.793, 10.726], [9.355, 9.925, 10.606], [4.227, 6.788, 11.71], [4.771, 2.489, 8.75], [3.657, 0.336, 11.032], [5.36, 4.421, 10.785], [3.667, 1.329, 8.374], [2.986, 6.919, 9.585], [2.744, 3.464, 5.3], [8.448, 7.494, 6.526], [8.566, 7.549, 13.087], [4.139, 9.269, 10.777], [3.612, 7.319, 6.256], [0.447, 4.358, 10.751], [7.721, 10.218, 5.788], [0.664, 5.128, 5.608], [2.115, 6.365, 8.305], [6.062, 6.389, 7.995], [2.033, 8.613, 20.121], [2.249, 4.91, 5.849], [8.604, 1.15, 8.081], [9.87, 1.815, 5.624], [2.927, 3.511, 10.644], [10.141, 8.671, 9.966], [9.05, 6.29, 10.169], [9.361, 3.34, 5.286], [0.924, 1.578, 5.159], [7.606, 2.42, 7.896], [9.434, 7.773, 7.804], [8.337, 8.736, 5.486], [9.929, 7.273, 9.223], [4.711, 6.505, 7.135], [4.683, 1.628, 11.228], [7.852, 10.403, 7.4], [7.948, 9.378, 11.262], [9.651, 4.77, 6.03], [9.295, 4.494, 7.603], [0.658, 6.315, 8.91], [6.132, 10.405, 5.443], [3.072, 6.178, 5.2], [8.901, 4.762, 12.287], [4.128, 8.732, 5.67], [7.008, 7.414, 7.22], [8.808, 6.131, 5.696], [6.715, 4.896, 7.984], [2.352, 7.602, 7.266], [0.986, 9.438, 13.872], [8.712, 0.802, 5.044], [1.89, 8.284, 11.633], [2.51, 1.845, 7.356], [9.01, 0.645, 9.589], [6.754, 6.834, 11.776], [1.18, 2.634, 12.619], [8.689, 1.606, 23.882], [8.438, 6.964, 19.844], [8.303, 10.488, 19.758], [9.284, 7.73, 18.117], [4.269, 9.846, 18.088], [8.659, 3.357, 21.928], [1.408, 8.728, 16.439], [6.486, 8.343, 16.255], [1.004, 8.592, 23.956], [7.016, 6.866, 18.283], [6.344, 9.045, 13.39], [3.781, 5.811, 14.767], [4.814, 5.094, 22.412], [8.693, 8.599, 23.892], [8.656, 10.346, 21.936], [3.112, 1.533, 15.059], [5.933, 3.348, 22.116], [3.443, 1.599, 23.894], [8.662, 6.857, 21.926], [4.589, 1.499, 20.164], [0.689, 6.851, 22.126], [3.21, 3.284, 19.706], [2.076, 3.685, 17.928], [9.842, 5.241, 20.168], [3.445, 8.59, 23.882], [7.403, 6.848, 23.508], [2.001, 1.694, 19.926], [10.069, 5.103, 22.413], [7.27, 8.605, 20.117], [1.91, 4.02, 15.118], [7.398, 3.352, 23.508], [3.41, 6.828, 21.934], [5.782, 8.559, 18.623], [3.157, 10.359, 19.82], [10.069, 8.598, 22.425], [3.404, 10.351, 21.937], [3.404, 3.339, 21.928], [3.443, 5.086, 23.888], [10.07, 1.6, 22.42], [1.002, 1.601, 23.95], [1.0, 5.1, 23.946], [7.401, 10.35, 23.516], [2.816, 0.057, 16.485], [9.545, 8.068, 15.47], [0.681, 3.35, 22.13], [2.154, 10.346, 23.525], [6.254, 8.596, 23.94], [0.682, 10.348, 22.142], [8.61, 3.316, 19.854], [2.996, 6.804, 19.847], [6.248, 5.099, 23.937], [4.578, 8.638, 20.307], [8.69, 5.107, 23.879], [8.294, 6.798, 16.618], [5.7, 5.255, 18.624], [7.327, 4.938, 19.754], [3.61, 1.542, 17.587], [2.153, 6.842, 23.519], [0.525, 8.693, 18.672], [1.766, 10.285, 18.307], [4.812, 1.6, 22.418], [6.811, 10.272, 18.351], [6.25, 1.605, 23.941], [9.694, 1.562, 20.358], [6.041, 0.447, 15.694], [4.821, 8.594, 22.415], [0.561, 4.964, 18.467], [5.928, 10.349, 22.131], [1.276, 6.606, 14.568], [2.153, 3.346, 23.517], [5.935, 6.844, 22.117], [4.567, 5.067, 20.282], [5.031, 3.475, 15.184], [9.935, 3.207, 18.382], [6.335, 5.173, 13.527], [0.964, 1.216, 16.326], [0.649, 8.166, 15.069], [1.357, 2.109, 14.55], [1.423, 6.833, 18.407], [7.288, 1.918, 19.407], [2.056, 4.976, 20.052], [8.497, 5.667, 14.78], [4.031, 9.31, 15.294], [5.57, 1.339, 18.342], [4.415, 6.829, 18.373], [3.391, 3.112, 16.47], [5.735, 9.454, 15.144], [9.585, 5.461, 17.141], [2.191, 5.053, 12.669], [0.513, 1.481, 18.416], [4.84, 3.533, 18.1], [6.273, 5.483, 16.364], [9.851, 8.529, 20.352], [5.376, 5.045, 14.981], [9.729, 10.375, 18.402], [7.993, 5.859, 13.254]]}, "structure_after_r2SCAN": {"cell_angstrom": [10.5, 10.5, 29.0], "elements": "Si Si Si O Si O Si O O O O Si Si Si Si O O Si O Si Si O O Si O Si O O Si O O Si O Si O Si Si O Si Si Si O O O O O O O O Si O O O O Si O O O O O O O O O O O O O O O O O O Hf Hf O O O O O O O O O Hf O O O O O O O O Hf O O O Hf O Hf O O Hf O Hf Hf Hf O O O Hf O O Hf Hf O O Hf O O Hf Hf O O O Hf Hf O O Hf Hf O Hf O O O O Hf Hf O O Hf O O O O O O V Sc O O O O O Sc O Sc V O O Sc O O O V O V", "tags": "101111000111011101011101101001101000010001110000010101001001000001010111211112112111222122212111221211221122222222112222112121111211212112121221111111111111111111111111", "positions_angstrom": [[3.319, 7.806, 10.88], [4.583, 10.281, 5.969], [5.529, 6.044, 10.978], [10.504, 10.285, 11.741], [1.372, 9.604, 12.316], [8.438, 3.835, 9.902], [7.96, 3.932, 8.355], [3.571, 0.845, 5.212], [2.392, 4.998, 7.474], [2.597, 0.174, 12.225], [5.758, 6.722, 9.525], [7.411, 8.231, 12.348], [2.43, 1.911, 5.728], [2.437, 5.178, 14.324], [4.496, 3.031, 10.369], [2.91, 0.71, 9.647], [4.439, 0.126, 7.572], [1.738, 3.757, 11.741], [9.932, 1.533, 7.228], [9.464, 4.77, 10.743], [9.398, 9.894, 10.607], [4.268, 6.764, 11.702], [4.771, 2.489, 8.75], [3.679, 0.299, 11.022], [5.393, 4.388, 10.789], [3.667, 1.329, 8.374], [3.002, 6.88, 9.579], [2.744, 3.464, 5.3], [8.448, 7.494, 6.526], [8.643, 7.449, 13.12], [4.16, 9.236, 10.746], [3.612, 7.319, 6.256], [0.509, 4.335, 10.793], [7.721, 10.218, 5.788], [0.664, 5.128, 5.608], [2.115, 6.365, 8.305], [6.062, 6.389, 7.995], [2.254, 8.396, 20.186], [2.249, 4.91, 5.849], [8.604, 1.15, 8.081], [9.87, 1.815, 5.624], [2.955, 3.462, 10.654], [10.213, 8.681, 9.918], [9.117, 6.286, 10.21], [9.361, 3.34, 5.286], [0.924, 1.578, 5.159], [7.606, 2.42, 7.896], [9.434, 7.773, 7.804], [8.337, 8.736, 5.486], [9.948, 7.271, 9.223], [4.711, 6.505, 7.135], [4.712, 1.586, 11.215], [7.852, 10.403, 7.4], [8.026, 9.267, 11.256], [9.651, 4.77, 6.03], [9.295, 4.494, 7.603], [0.655, 6.297, 8.879], [6.132, 10.405, 5.443], [3.072, 6.178, 5.2], [8.952, 4.671, 12.289], [4.128, 8.732, 5.67], [7.008, 7.414, 7.22], [8.808, 6.131, 5.696], [6.715, 4.896, 7.984], [2.352, 7.602, 7.266], [1.089, 9.316, 13.889], [8.712, 0.802, 5.044], [1.919, 8.227, 11.615], [2.51, 1.845, 7.356], [9.016, 0.619, 9.59], [6.812, 6.758, 11.76], [1.266, 2.559, 12.663], [8.915, 1.382, 23.953], [8.666, 6.748, 19.915], [8.543, 10.258, 19.83], [9.504, 7.534, 18.171], [4.5, 9.638, 18.17], [8.885, 3.133, 21.998], [1.585, 8.551, 16.46], [6.745, 8.098, 16.207], [1.23, 8.368, 24.026], [7.233, 6.662, 18.35], [6.448, 8.934, 13.404], [3.941, 5.655, 14.827], [5.04, 4.87, 22.483], [8.919, 8.375, 23.962], [8.882, 10.122, 22.006], [3.318, 1.306, 15.065], [6.159, 3.124, 22.186], [3.669, 1.375, 23.965], [8.888, 6.632, 21.997], [4.816, 1.283, 20.216], [0.915, 6.627, 22.197], [3.438, 3.074, 19.783], [2.324, 3.486, 17.993], [10.067, 5.023, 20.232], [3.671, 8.366, 23.953], [7.629, 6.624, 23.579], [2.236, 1.48, 19.966], [10.295, 4.879, 22.484], [7.494, 8.375, 20.204], [2.114, 3.824, 15.151], [7.624, 3.128, 23.579], [3.636, 6.604, 22.005], [5.995, 8.34, 18.734], [3.38, 10.141, 19.892], [10.295, 8.374, 22.496], [3.63, 10.127, 22.008], [3.63, 3.115, 21.999], [3.669, 4.862, 23.959], [10.296, 1.376, 22.491], [1.228, 1.376, 24.021], [1.226, 4.876, 24.017], [7.627, 10.126, 23.587], [3.045, -0.141, 16.527], [9.726, 7.883, 15.507], [0.907, 3.126, 22.2], [2.38, 10.122, 23.596], [6.48, 8.372, 24.01], [0.908, 10.123, 22.213], [8.837, 3.09, 19.931], [3.214, 6.583, 19.923], [6.474, 4.875, 24.008], [4.796, 8.417, 20.382], [8.916, 4.883, 23.95], [8.514, 6.604, 16.698], [5.921, 5.034, 18.689], [7.557, 4.71, 19.794], [3.863, 1.325, 17.598], [2.379, 6.618, 23.59], [0.756, 8.475, 18.74], [2.0, 10.067, 18.356], [5.038, 1.376, 22.488], [7.044, 10.035, 18.426], [6.476, 1.381, 24.012], [9.921, 1.332, 20.418], [6.27, 0.217, 15.77], [5.047, 8.37, 22.486], [0.781, 4.744, 18.539], [6.154, 10.125, 22.202], [1.437, 6.441, 14.64], [2.379, 3.122, 23.587], [6.161, 6.62, 22.188], [4.791, 4.845, 20.343], [5.194, 3.318, 15.189], [10.174, 2.993, 18.458], [6.476, 5.129, 13.598], [1.212, 1.047, 16.376], [0.816, 8.014, 15.094], [1.564, 1.906, 14.576], [1.651, 6.617, 18.464], [7.524, 1.7, 19.451], [2.268, 4.756, 20.13], [8.719, 5.495, 14.814], [4.234, 9.077, 15.367], [5.81, 1.116, 18.396], [4.637, 6.616, 18.453], [3.593, 2.904, 16.527], [5.935, 9.242, 15.19], [9.787, 5.25, 17.209], [2.313, 4.951, 12.721], [0.73, 1.259, 18.46], [5.067, 3.318, 18.144], [6.443, 5.269, 16.442], [10.075, 8.312, 20.409], [5.535, 4.896, 15.053], [9.953, 10.154, 18.456], [8.127, 5.762, 13.336]]}, "run_times": ["melt and quench of 2 cells with the learned potential PET-MAD, 64 runs (168 atoms): 1,994 to 5,073 s each on 4 vCPUs (AMD EPYC, Intel Xeon).", "r²SCAN relaxation, 128 runs (168 atoms): 128 to 999 s each on 16 vCPUs (AMD EPYC, Intel Xeon).", "HSE06 single point, 4 runs (168 atoms): 721 to 1,553 s each on 16 vCPUs (AMD EPYC, Intel Xeon)."]}